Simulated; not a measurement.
{"material": "amorphous Ta₈₅W₁₅ oxide", "family": "optical oxide films and glasses", "design": {"base": "Ta", "second": "W", "second_percent": 15, "third": null, "third_percent": 0, "fourth": null, "fourth_percent": 0}, "nominal_atomic_percent": {"O": 72.03, "Ta": 23.78, "W": 4.2}, "method": "One cell of this glass, which learned potentials quenched from the melt and DFT then relaxed. One cell's values scatter about the glass's. Springs kept the hot anions from pairing. So fast a quench leaves more disorder than a real glass has, and the composition may really crystallise or unmix. VASP then calculated the cells in r²SCAN+rVV10 at one k-point, without spin. A learned potential proposes how the ions follow a strain or a field, and directions in which it slides are pinned. That can leave one cell's modulus a fifth too high. The moduli are Voigt's averages, an upper bound. Neighbours are counted within 1.32 times the cation's usual distance to its three nearest anions, and their means are over the cations. The mean bond length averages each kind of bond's median. The formation energy is from the elements' crystals and molecules, with no correction. The electrons' responses are plain r²SCAN's. The spectrum is of independent electrons on a finer mesh, with the empty bands raised by HSE06's shift. Tauc's line is fitted where α is 30,000 to 200,000 per cm, and no gap is given where it ends well below the cells' lowest transitions. The index is at 633 nm, from ε∞ in a finite field, with that spectrum's dispersion.", "check_against_measurements": {"summary": "Against measurements on dense films and bulk glasses of oxides and oxynitrides, this method's mean error, and its root-mean-square error in a change, were: density 1% low and 5% (45 cases); Young's modulus 18% low and 21% (29 cases); index 1% high and 3% (34 cases); dielectric constant κ 3% low and 37% (76 cases); Tauc gap 13% low and 23% (31 cases, and 1 with no value). Over amorphous materials of all sorts, they were 1% high and 2% for 50 bond lengths, and 1% high and 13% for 53 coordination numbers. No formation energy or thermal conductivity was compared.", "properties": {"density": {"bar": "met", "least_change_taken_as_resolved": "12%"}, "Young's modulus": {"bar": "missed, with an error in a change of 21% (23% among films), against a bar of 11% and 64% for predicting no change", "least_change_taken_as_resolved": "26%"}, "refractive index": {"bar": "missed, with an error in a change of 4.1% among films, against a bar of 3.5% and 19% for predicting no change", "least_change_taken_as_resolved": "7%"}, "dielectric constant κ": {"bar": "missed, with an error in a change of 37% (45% among films), against a bar of 15% and 90% for predicting no change", "least_change_taken_as_resolved": "57%"}, "Tauc gap": {"bar": "missed, with an error in a change of 23%, against a bar of 9% and 39% for predicting no change", "least_change_taken_as_resolved": "26%"}, "mean bond length": {"bar": "missed, with an error in a change of 2.7% among films, against a bar of 2% and 22% for predicting no change", "least_change_taken_as_resolved": "4%"}, "mean coordination number": {"bar": "missed, with an error in a change of 13% (15% among films), against a bar of 10% and 69% for predicting no change", "least_change_taken_as_resolved": "17%"}}}, "atoms_in_the_cell": {"O": 72, "Ta": 24, "W": 4}, "density_g_per_cm3": 6.834, "youngs_modulus_gpa": 76.15, "mean_coordination": 5.464, "mean_bond_length_angstrom": 1.929, "formation_energy_ev_per_atom": -2.898, "bulk_modulus_gpa": 54.308, "shear_modulus_gpa": 30.068, "failures": [], "structure_from_the_learned_potential": {"cubic_cell_side_angstrom": 11.523, "positions_angstrom": {"O": [[9.549, 7.871, 8.086], [1.483, 5.926, 4.769], [2.481, 9.726, 5.635], [7.867, 4.074, 0.222], [6.962, 10.694, 5.101], [2.867, 4.581, 0.843], [5.091, 6.3, 6.136], [5.927, 1.478, 4.027], [4.44, 5.067, 3.738], [7.346, 7.98, 4.109], [5.546, 2.242, 9.061], [8.09, 8.711, 9.976], [8.899, 1.109, 6.158], [9.924, 2.383, 11.357], [8.04, 3.496, 6.738], [11.054, 4.125, 5.087], [7.369, 5.387, 4.774], [1.206, 10.069, 8.22], [3.375, 7.539, 4.245], [3.811, 8.7, 7.725], [9.714, 6.439, 5.133], [7.979, 5.718, 2.307], [10.437, 10.272, 6.73], [0.379, 5.252, 7.522], [6.836, 5.91, 10.102], [1.532, 6.692, 11.026], [11.026, 2.284, 7.155], [9.528, 9.993, 4.413], [11.25, 0.161, 0.021], [10.339, 3.547, 9.015], [8.869, 0.894, 8.81], [3.586, 6.471, 9.463], [2.1, 3.083, 7.38], [0.662, 4.057, 2.391], [0.743, 7.586, 8.832], [9.248, 5.979, 9.941], [2.968, 3.765, 5.056], [9.758, 7.714, 2.863], [0.736, 1.84, 4.488], [2.714, 8.934, 1.837], [3.674, 1.422, 4.829], [9.27, 3.571, 3.26], [10.426, 10.142, 9.445], [0.862, 1.243, 9.321], [11.329, 8.944, 1.096], [6.261, 7.668, 8.473], [9.649, 10.799, 1.962], [10.868, 4.896, 0.204], [7.991, 10.24, 7.627], [8.63, 11.414, 11.218], [5.539, 4.84, 8.146], [7.857, 6.037, 7.502], [5.527, 3.516, 5.694], [8.17, 1.812, 1.643], [3.546, 11.375, 9.066], [4.646, 11.189, 6.587], [2.077, 0.54, 6.739], [6.083, 3.547, 2.657], [3.633, 2.501, 2.375], [6.444, 11.001, 9.776], [4.736, 1.266, 0.062], [1.334, 4.38, 9.751], [1.112, 6.749, 1.946], [5.006, 3.824, 11.158], [2.831, 6.084, 7.149], [7.972, 3.433, 9.322], [0.143, 7.792, 6.235], [2.304, 2.204, 11.378], [4.217, 10.369, 3.686], [0.778, 9.519, 3.581], [10.728, 1.587, 2.306], [1.679, 9.75, 10.838]], "Ta": [[2.965, 10.447, 7.359], [5.277, 11.445, 4.834], [7.786, 3.756, 2.095], [4.695, 3.063, 4.042], [6.725, 4.812, 6.404], [2.697, 9.199, 3.827], [1.447, 8.345, 0.614], [0.489, 11.003, 10.037], [0.686, 2.941, 8.574], [4.588, 7.021, 7.945], [11.159, 8.826, 7.683], [6.258, 4.169, 9.76], [8.725, 10.814, 5.971], [1.111, 5.282, 0.884], [1.763, 6.071, 8.87], [11.463, 5.852, 5.785], [3.41, 5.794, 5.093], [9.186, 2.35, 7.73], [11.117, 3.047, 3.481], [5.034, 0.683, 9.842], [9.497, 4.133, 10.669], [10.52, 9.427, 2.924], [8.314, 10.573, 9.504], [2.116, 2.074, 5.713]], "W": [[9.592, 0.879, 0.958], [8.419, 6.698, 3.81], [8.073, 7.068, 9.023], [3.677, 2.876, 0.616]]}}, "structure_relaxed_by_dft": {"cubic_cell_side_angstrom": 11.482, "positions_angstrom": {"O": [[9.52, 7.868, 8.034], [1.451, 5.93, 4.74], [2.456, 9.708, 5.638], [7.793, 4.017, 0.178], [6.933, 10.698, 5.081], [2.881, 4.583, 0.876], [5.083, 6.27, 6.108], [5.892, 1.502, 3.991], [4.407, 5.06, 3.708], [7.298, 7.928, 4.051], [5.536, 2.248, 9.054], [8.074, 8.67, 9.966], [8.943, 1.122, 6.062], [9.89, 2.36, 11.308], [8.027, 3.469, 6.681], [11.037, 4.092, 5.099], [7.333, 5.33, 4.719], [1.204, 10.052, 8.213], [3.362, 7.542, 4.254], [3.789, 8.672, 7.724], [9.667, 6.397, 5.098], [7.936, 5.682, 2.232], [10.44, 10.283, 6.691], [0.387, 5.227, 7.524], [6.837, 5.903, 10.066], [1.528, 6.67, 10.972], [11.083, 2.286, 7.115], [9.476, 9.87, 4.407], [11.22, 0.135, 0.057], [10.317, 3.526, 8.964], [8.864, 0.887, 8.734], [3.594, 6.416, 9.44], [2.174, 3.088, 7.436], [0.662, 4.025, 2.377], [0.747, 7.588, 8.804], [9.251, 5.955, 9.872], [2.92, 3.781, 5.054], [9.725, 7.639, 2.808], [0.747, 1.802, 4.457], [2.724, 8.891, 1.844], [3.662, 1.45, 4.889], [9.235, 3.56, 3.227], [10.393, 10.102, 9.415], [0.861, 1.233, 9.328], [11.29, 8.939, 1.068], [6.256, 7.654, 8.427], [9.543, 10.736, 1.966], [10.791, 4.871, 0.222], [7.975, 10.19, 7.578], [8.624, 11.372, 11.155], [5.536, 4.839, 8.125], [7.851, 6.025, 7.44], [5.492, 3.494, 5.695], [8.126, 1.787, 1.631], [3.509, 11.359, 9.067], [4.64, 11.167, 6.6], [2.055, 0.55, 6.746], [6.005, 3.532, 2.594], [3.555, 2.464, 2.414], [6.429, 10.969, 9.744], [4.716, 1.274, 0.097], [1.315, 4.384, 9.793], [1.081, 6.716, 1.92], [4.973, 3.828, 11.132], [2.814, 6.08, 7.121], [7.957, 3.417, 9.258], [0.152, 7.78, 6.2], [2.267, 2.226, 11.352], [4.19, 10.369, 3.664], [0.756, 9.501, 3.565], [10.693, 1.545, 2.319], [1.727, 9.713, 10.809]], "Ta": [[2.976, 10.425, 7.356], [5.239, 11.44, 4.824], [7.732, 3.703, 2.064], [4.653, 3.076, 4.035], [6.707, 4.792, 6.379], [2.671, 9.2, 3.821], [1.457, 8.309, 0.617], [0.515, 10.946, 10.012], [0.72, 2.937, 8.583], [4.58, 6.985, 7.918], [11.124, 8.825, 7.652], [6.242, 4.144, 9.75], [8.712, 10.779, 5.926], [1.096, 5.239, 0.859], [1.752, 6.061, 8.865], [11.408, 5.849, 5.783], [3.378, 5.793, 5.079], [9.204, 2.339, 7.658], [11.081, 3.03, 3.49], [5.016, 0.686, 9.832], [9.449, 4.104, 10.608], [10.464, 9.359, 2.883], [8.293, 10.526, 9.464], [2.073, 2.094, 5.742]], "W": [[9.586, 0.858, 0.961], [8.373, 6.64, 3.752], [8.049, 7.044, 8.982], [3.653, 2.868, 0.653]]}}, "run_times": ["melt and quench on the learned potential PET-MAD-S 1.6, 6 runs (100 to 104 atoms): 4,443 to 10,990 s each on 4 vCPUs (AMD EPYC, Intel Xeon).", "r²SCAN+rVV10 relaxation in VASP, 6 runs (100 to 104 atoms): 569 to 2,565 s each on 16 vCPUs (Intel Xeon).", "r²SCAN response to a field in VASP, 4 runs (100 to 104 atoms): 1,861 to 3,701 s each on 16 vCPUs (AMD EPYC, Intel Xeon).", "r²SCAN response to a field in VASP (again, by damped steps, as the Born charges had missed their sum rule), 3 runs (100 to 104 atoms): 2,535 to 6,365 s each on 16 vCPUs (AMD EPYC).", "r²SCAN+rVV10 force constants in VASP, 4 runs (100 to 104 atoms): 573 to 990 s each on 16 vCPUs (AMD EPYC, Intel Xeon).", "r²SCAN+rVV10 elastic constants in VASP, 6 runs (100 to 104 atoms): 795 to 1,537 s each on 16 vCPUs (AMD EPYC, Intel Xeon).", "HSE06 levels in VASP, 4 runs (100 to 104 atoms): 262 to 380 s each on 16 vCPUs (AMD EPYC, Intel Xeon).", "r²SCAN optical spectrum in VASP, 4 runs (100 to 104 atoms): 622 to 980 s each on 16 vCPUs (AMD EPYC, Intel Xeon)."]}